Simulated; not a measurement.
{"formula": "Ta3Nb2Au", "space_group": "P4/mmm", "property": "electric field gradients and quadrupole couplings", "method": {"name": "r²SCAN", "program": "dft", "known_error": "These runs use's own PAW data, which differ from the ground state's."}, "notes": ["The gradients are for atoms at rest. Vzz is the tensor's principal value of largest size. A coupling is the size of eQVzz/h, for the isotope's tabulated quadrupole moment Q (Stone, IAEA, INDC(NDS)-0833, 2021). A site's number counts its element's sites in the structure's order.", "Spin–orbit coupling is left out, which can move the gradients at and beside Ta and Au. In our tests it moved some heavy elements' by next to nothing, and Bi's in Bi₂Se₃ by over half."], "caution": "Some of these results are doubtful; see the notes after them.", "values": {"sites": {"Ta1": {"Vzz_1e21_V_per_m2": -6.25, "asymmetry": 0.0, "isotope": "181Ta", "quadrupole_coupling_size_MHz": 479, "highest_NQR_line_MHz": 103}, "Ta2": {"Vzz_1e21_V_per_m2": 9.03, "asymmetry": 0.0, "isotope": "181Ta", "quadrupole_coupling_size_MHz": 692, "highest_NQR_line_MHz": 148}, "Nb": {"Vzz_1e21_V_per_m2": 5.2, "asymmetry": 0.0, "isotope": "93Nb", "quadrupole_coupling_size_MHz": 40.3, "highest_NQR_line_MHz": 6.71}, "Au": {"Vzz_1e21_V_per_m2": -17.2, "asymmetry": 0.0, "Vzz_axis": "along c (towards a neighbouring Nb)", "isotope": "197Au", "quadrupole_coupling_size_MHz": 227, "highest_NQR_line_MHz": 114}}}, "structure": {"cell": {"a": 3.354, "c": 9.531}, "sites": [["Ta", "1a", 0, 0, 0], ["Ta", "2g", 0, 0, 0.3289], ["Nb", "2h", 0.5, 0.5, 0.171], ["Au", "1d", 0.5, 0.5, 0.5]], "relaxed_in": "r²SCAN", "starting_structure": "a calculated one from the Alexandria database"}, "ground_state": {"method": "r²SCAN", "program": "dft", "energy_above_hull_meV_per_atom": 63, "magnetic_order": "none"}, "notes_on_the_results": {"notes": ["By Löwdin's projections in the DFT code, Au's d orbitals hold 9.46 electrons, and dxy + dx²−y² − (dxz + dyz)/2 − dz² is +0.05, with z along the axis of Vzz. These counts move charge from anions to cations, so they compare only between sites with like neighbours, and to about 0.03 electron. A positive imbalance makes Vzz more positive, but uneven p orbitals, which aren't counted, often outweigh it.", "The gradient at Au is less sure than the known error says. Those of linear gold(I) were 11 to 38% too small, and those of square-planar gold(III) up to 1.9 mm/s off, most of all where the measured one is near zero.", "At Ta1, Ta2 and Nb, a coarser mesh of k-points may change the gradient by up to a quarter, or by 0.04 × 10²¹ V/m² where it is small."]}, "run_times": {"this_property": ["r²SCAN single point with electric field gradients (6 atoms, 3,468 k-points): 2.4 min on 4 vCPUs (Intel Xeon).", "r²SCAN single point with electric field gradients on a coarser k-mesh as a check (6 atoms, 1,800 k-points): 54 s on 4 vCPUs (Intel Xeon).", "r²SCAN single point (6 atoms, 864 k-points): 15 s on 4 vCPUs (AMD EPYC).", "Together these used 14 vCPU-minutes."]}}